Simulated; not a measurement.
{"formula": "EuCrO4(OH)", "space_group": "P2_1/c", "property": "relaxed structure and formation energy", "method": {"name": "r²SCAN", "program": "dft", "known_error": "On oxides and halides in our tests, it missed measured formation enthalpies by 0.07 eV per atom and volumes by 1% on average. Its competing phases and elements may have used any of our builds. Put on one zero, their energies agreed within 0.13 meV per atom in nine of ten, but about one magnetic run in fifty ended in another state."}, "notes": ["The hull is built from a list of measured and predicted phases of these elements, in the same method. Most of those were relaxed by a learned potential and then loosely by DFT, which in a few left the potential's cell as it was.", "In our tests the cohesive energies of 22 transition metals missed by 0.4 eV per atom on average, and a compound carries its elements' errors in proportion.", "A label such as Eu1 counts that element's sites, in the structure's order.", "Our list of phases has no other structure of this formula, so none was compared.", "r²SCAN puts Eu's filled 4f levels too high, which narrows the gap of a compound of divalent Eu or closes it, and its volume can be 5% too small. It also binds trivalent Eu too weakly, by about 0.6 eV for each Eu atom beyond its usual error, in our test against measurement.", "Beside the open 4f shell of trivalent Ce, Eu or Yb, the gap in r²SCAN usually opens at the 4f levels, and was 4 to 8 times too narrow in our tests on five oxides.", "r²SCAN can choose the wrong magnetic order, or give one to a crystal that really has none."], "caution": "Some of these results are doubtful; see the notes after them.", "structure": {"cell": {"a": 8.318, "b": 11.513, "c": 11.387, "beta": 132.95}, "sites": [["Eu", "4e", 0.2127, 0.0591, 0.3441], ["Eu", "4e", 0.2679, 0.5741, 0.1849], ["Cr", "4e", 0.1321, 0.1741, -0.0005], ["Cr", "4e", 0.4019, 0.6902, 0.5395], ["O", "4e", 0.0315, 0.5498, 0.9031], ["O", "4e", 0.0561, 0.5909, 0.6528], ["O", "4e", 0.0949, 0.1886, 0.439], ["O", "4e", 0.1277, 0.1706, 0.1406], ["O", "4e", 0.2148, 0.6197, 0.3679], ["O", "4e", 0.2977, 0.7418, 0.6096], ["O", "4e", 0.3715, 0.1283, 0.0772], ["O", "4e", 0.4002, 0.1015, 0.8255], ["O", "4e", 0.4805, 0.0092, 0.6266], ["O", "4e", 0.4969, 0.7003, 0.0115], ["H", "4e", 0.0404, 0.121, 0.6563], ["H", "4e", 0.4589, 0.5813, 0.8133]], "relaxed_in": "r²SCAN", "before_relaxation": {"source": "a calculated one from the Materials Project", "space_group": "P2_1/c", "cell": {"a": 8.53, "b": 11.694, "c": 11.649, "beta": 132.76}, "sites": [["Eu", "4e", 0.2169, 0.0576, 0.3451], ["Eu", "4e", 0.2617, 0.575, 0.183], ["Cr", "4e", 0.1382, 0.1765, 0.0038], ["Cr", "4e", 0.3978, 0.6885, 0.5375], ["O", "4e", 0.0341, 0.5526, 0.9032], ["O", "4e", 0.0437, 0.5898, 0.644], ["O", "4e", 0.0956, 0.1873, 0.439], ["O", "4e", 0.1343, 0.1725, 0.1447], ["O", "4e", 0.2107, 0.621, 0.3659], ["O", "4e", 0.2979, 0.7384, 0.6106], ["O", "4e", 0.3771, 0.1334, 0.0821], ["O", "4e", 0.4075, 0.0974, 0.8336], ["O", "4e", 0.4788, 0.0091, 0.6275], ["O", "4e", 0.4915, 0.6999, 0.0119], ["H", "4e", 0.0175, 0.1265, 0.6507], ["H", "4e", 0.4696, 0.5781, 0.8072]]}}, "values": {"formation_energy_eV_per_atom": -2.181, "energy_above_hull_meV_per_atom": 0, "cohesive_energy_eV_per_atom": 4.96, "band_gap_eV": 0.56, "gap_is_direct": false, "least_direct_gap_eV": 0.58, "density_g_per_cm3": 4.74, "volume_Å3_per_atom": 12.47, "magnetic_order": "ferromagnetic", "kind_of_order_is_decided_in_this_method": false, "net_moment_μB_per_formula_unit": 6.0, "dimensions_of_bonding": 3, "is_polar": false, "nearest_neighbours_Å": {"O–H": 0.97, "Cr–O": 1.62, "Eu–O": 2.3}, "neighbours": {"Eu1 and Eu2": "8 O at 2.30 to 2.69 Å [more O from 3.46 Å]", "Cr1 and Cr2": "4 O at 1.62 to 1.67 Å [CrO₄ tetrahedron]", "O1 and O9": "1 H at 0.97 Å and 3 Eu at 2.38 to 2.47 Å", "O2, O4, O6, O7, O8 and O10": "1 Cr at 1.62 to 1.64 Å and 1 Eu at 2.30 to 2.40 Å", "O3 and O5": "1 Cr at 1.66 to 1.67 Å and 2 Eu at 2.41 to 2.69 Å", "H1": "1 O at 0.97 Å, facing 1 O at 2.20 Å (O–H···O 110°)", "H2": "1 O at 0.97 Å, facing 1 O at 2.50 Å (O–H···O 110°)"}, "shortest_distances_of_other_pairs_Å": {"Eu–Cr": 3.63, "Eu–Eu": 3.77}, "lowest_mixture_of_other_formulas": [{"formula": "EuCrO4", "space_group": "I4_1/amd", "share_of_atoms": 0.75, "formation_energy_eV_per_atom": -2.618, "structure_is_from": "the Materials Project"}, {"formula": "H2O", "space_group": "Cmc2_1", "share_of_atoms": 0.188, "formation_energy_eV_per_atom": -1.045, "structure_is_from": "the Materials Project"}, {"formula": "O2", "space_group": "C2/m", "share_of_atoms": 0.062, "formation_energy_eV_per_atom": -0.028, "structure_is_from": "the Materials Project"}], "energy_above_that_mixture_meV_per_atom": -19}, "notes_on_the_results": {"notes": ["DFT reaches this structure both by itself and after a learned potential has taken the relaxation's first steps. No distortion of lower symmetry was looked for, except any that an order of spins or orbitals brings, so the crystal may be unstable against one.", "Through its 8 O, each Eu shares a face with 1 Eu, edges with 2 Eu, and corners with 1 Eu and 5 Cr. Through its 4 O, each Cr shares corners with 5 Eu.", "The formation energy is relative to distorted bcc Eu (antiferromagnetic in r²SCAN), antiferromagnetic bcc Cr, O₂ molecules and H₂ molecules.", "The relaxed crystal is itself among the listed phases, one from the Materials Project, and the Materials Project or the COD lists a sample in its space group.", "Its Eu has a moment of about 6 μB, which marks it as trivalent, or nearly so. The real trivalent ion has no moment in its ground state, since its orbital moment, which is left out here, cancels its spin. r²SCAN also puts its one empty majority-spin 4f level at or just above the Fermi level, which closes any real gap or makes it far too narrow.", "The magnetic order is undecided, since the lowest states are too close to rank with confidence.", "The band gap is indirect, from a point near k = (0.28, 0, −0.46) to Γ. At their nearest, the two edges' k-points lie 0.26 Å⁻¹ apart. Both edges of the gap belong to the majority spin. The least direct gap within one spin lies at Γ. Here k is in the reciprocal axes of the conventional cell."]}, "run_times": {"relaxation_and_ground_state": ["The learned potential PET-OMat, first guess at the structure, which DFT may not use (64 atoms): 18 s on 4 vCPUs (AMD EPYC).", "r²SCAN single point, 62 runs (spin-polarised): from 28 s (64 atoms, 24 k-points, light settings) to 2.1 min (128 atoms, 16 k-points, light settings) on 16 vCPUs, summing to 66 min.", "r²SCAN relaxation, 2 runs (64 atoms, spin-polarised): 59 s (12 k-points, 6 steps) and 92 s (24 k-points, 7 steps) on 16 vCPUs (AMD EPYC).", "r²SCAN single point with band energies, 2 runs (64 atoms, 60 k-points, spin-polarised): 1.8 min (bands at 30 k-points) and 2.7 min (bands at 89 k-points) on 16 vCPUs (AMD EPYC).", "Together these used 20 vCPU-hours."]}}